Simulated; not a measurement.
{"layers_of": "CH3O", "formula": "CH3O", "series": "Only the coverage changes.", "face": "NbSi₂(10-12)", "about": "Part of a network of reactions for the thermal atomic layer deposition of NbSi2 on itself. The slab was cut from the crystal at rev-vdW-DF2's lattice (a = 4.810, c = 6.607 Å), and is 7.6 Å thick, with its lowest 52% of atoms held and Si outermost. In rev-vdW-DF2 it had the lowest surface energy, by only 1 to 3%, of 24 endings of 6 low-index faces that aren't polar, each in its smallest cell, at chemical potentials midway between those of the film's equilibria with its two neighbouring solids. In rev-vdW-DF2's tests of this slab with Cl, CO and an adatom, a finer k-mesh than the energies' moved an energy of adsorption by up to 0.006 eV (0.5%), a wider cell (where the site was the same) by 0.01 eV (1.0%), and more held layers by 0.03 eV (2.5%), where the percentages are of those energies' mean size.", "method": "Plane-wave PAW DFT in our DFT code. rev-vdW-DF2 made the structures and vibrations, from starts that learned potentials proposed, and r²SCAN+rVV10, optB88-vdW and RPBE are single points on those structures. optB88-vdW is close kin to rev-vdW-DF2, so their agreement shows little. RPBE has no dispersion, so it binds large fragments too weakly, to the slab and to each other. A star marks what is adsorbed. Energies are electronic, with no zero-point energy unless they say so. PET-MAD ran with D3 dispersion. The slab is Nb27Si60, with its lowest 45 atoms held, in a cell of 1.53 nm² by 25 Å, with a dipole correction. Its k-mesh is 2×2 shifted for structures and 3×3 shifted for energies, which are extrapolated from a Gaussian smearing of 0.2 eV. Each energy had a search for lower electronic states. rev-vdW-DF2's also tested for a magnet, and the other methods have spin only where it found one. Each layer is the lowest that was found with every copy whole and touching the slab, and with no atom of the slab over about 1.8 Å from its site. It has to repeat with the cell, so an order that doesn't fit is missed. Copies may not come within bonding distance, of about 1.25 single bonds, except by metal, Si or B atoms, or as bare P. Nothing here tests a layer against breaking up, or against a compound of the film.", "known_errors": ["Against 9 binding energies of H, O and small molecules on Ru, Rh and Ir, derived from measurements, the mean absolute error was 0.33 eV (29% of the mean size) in rev-vdW-DF2, 0.49 (43%) in r²SCAN+rVV10, 0.33 (29%) in optB88-vdW and 0.29 (25%) in RPBE. In rev-vdW-DF2, all of them were too strong. RPBE's error is mostly that of NH₃ and two alkanes, which it binds too weakly or not at all. In rev-vdW-DF2, 7 differences between them of over 0.2 eV (0.61 on average) were 25% off, and 100% had the right sign. So rev-vdW-DF2 missed our pass mark (0.2 eV and 25%, with differences under 50% off and 85% right in sign). Trends between faces are barely tested. No measured case had a halogen, a precursor or a large ligand, or was on Mo or a compound.", "Against the 7 densest layers seen in vacuum on Ru and Rh, the mean absolute error was 0.10 of a layer (17% of the mean size) in rev-vdW-DF2, 0.14 (23%) in r²SCAN+rVV10, 0.10 (17%) in optB88-vdW and 0.08 (14%) in RPBE. Ours end where one more molecule binds by under 30 kT, partly at assumed temperatures, and Cl's and Br's were 56% and 31% too dense in rev-vdW-DF2, though slow sticking may limit the measured ones. Against 2 measured falls of binding with coverage on Ru, the mean absolute error was 0.18 eV (41% of the mean size) in rev-vdW-DF2, 0.15 (34%) in r²SCAN+rVV10, 0.18 (40%) in optB88-vdW and 0.07 (16%) in RPBE. So rev-vdW-DF2 met our pass mark (20% in the layers, and 0.2 eV and 50% in the falls). No measured case was of a large ligand, or on Mo or a compound.", "For 42 random fragments and faces, a search twice as long from another seed differed by 0.010 eV a copy on average over 216 counts (4% of their mean change with coverage), and 0.24 at worst, where no atom of the slab had moved by over 0.8 Å. Where one had, it was 0.037 eV a copy on average over 69 counts (11% of their mean change with coverage), and 0.23 at worst.", "In 54 random cases with no spin in the narrower cells, VASP's r²SCAN+rVV10 gave the changes in a copy's mean energy with coverage within 0.011 eV of this program's on average (2.4% of their mean size), and 0.05 eV at worst."], "search": "At each count the learned potential PET-MAD began 80 to 112 relaxations, of ordered and random arrangements and of changes to the lowest. Another learned potential also ranked the lowest, with short anneals. DFT relaxed up to 5 of each count, and a lower one may exist.", "reaction": "CH4(g) + H2O(g) → CH3O* + 1.5 H2(g)", "how_to_read": "A further copy's energy is the mean for those added since the row before. Structures have z from the clean slab's highest atom, and leave out H. Distances between copies leave out H. Only the last listed copy vibrates, with everything else still, and it needn't be a typical one.", "clean_face_in_rev-vdW-DF2": {"sides_Å": [[14.34, 0.0], [-4.66, 10.7]], "repeats_of_its_smallest_cell": 3, "work_function_eV": 4.98, "highest_atoms_Å": "Si 5.95 6.00 -2.35; Si 2.73 2.43 -2.35; Si 9.18 9.56 -2.35; Si 8.94 4.89 -1.90; Si 5.71 1.33 -1.90; Si -2.18 8.46 -1.90; Si 10.46 1.90 -1.39; Si 2.58 9.04 -1.39; Si -0.65 5.47 -1.39; Nb 6.76 8.52 -1.57; Nb 3.54 4.95 -1.57; Nb 0.31 1.38 -1.57; Nb 6.58 3.77 -1.20; Nb 3.36 0.20 -1.20; Nb 9.81 7.34 -1.20; Nb 7.97 0.89 -0.74; Nb 0.08 8.02 -0.74; Nb 11.19 4.45 -0.74; Si 12.27 0.23 -0.66; Si 4.38 7.36 -0.66; Si 1.15 3.80 -0.66; Si 7.43 6.20 -0.40; Si 4.20 2.64 -0.40; Si -3.68 9.77 -0.40; Si 4.93 9.74 -0.03; Si 1.70 6.17 -0.03; Si 12.81 2.60 -0.03; Si 8.92 3.30 0.00; Si 1.03 10.43 0.00; Si -2.19 6.86 0.00"}, "layers": [{"copies": 1, "per_nm²": 0.7, "each_further_copy_eV": {"rev-vdW-DF2": -0.29, "r²SCAN+rVV10": -0.29, "optB88-vdW": -0.37, "RPBE": 0.45, "range": "0.82 eV, 234% of their mean size (0.08 eV without RPBE)", "signs": "differ, but only by RPBE's"}, "in_rev-vdW-DF2": {"copies_by_their_bonds": {"O to 1 Nb and 1 Si": 1}, "bonds_to_the_slab_Å": {"O–Nb": "2.24", "O–Si": "1.73"}, "mean_bader_charge_e": -0.79, "work_function_eV": 4.52, "largest_move_of_a_slab_atom_Å": 0.18, "the_last_copy's_wavenumbers_cm-1": "41 118 134 207 315 469 1000 1129 1150 1418 1431 1436 2935 3013 3036", "structure_Å": "C 10.14 3.68 2.40; O 9.84 4.03 1.03"}}, {"copies": 4, "per_nm²": 2.6, "each_further_copy_eV": {"rev-vdW-DF2": -0.16, "r²SCAN+rVV10": -0.16, "optB88-vdW": -0.26, "RPBE": 0.6, "range": "0.86 eV, 292% of their mean size (0.10 eV without RPBE)", "signs": "differ, but only by RPBE's"}, "mean_of_all_copies_eV": {"rev-vdW-DF2": -0.19, "r²SCAN+rVV10": -0.2, "optB88-vdW": -0.29, "RPBE": 0.56}, "in_rev-vdW-DF2": {"copies_by_their_bonds": {"O to 1 Nb and 1 Si": 4}, "bonds_to_the_slab_Å": {"O–Nb": "2.27 to 2.36", "O–Si": "1.73"}, "to_the_nearest_other_copy_Å": "3.19 to 4.67", "mean_bader_charge_e": -0.82, "work_function_eV": 3.58, "largest_move_of_a_slab_atom_Å": 0.22, "the_last_copy's_wavenumbers_cm-1": "64 128 135 218 300 471 1009 1131 1148 1415 1430 1436 2918 2988 3016", "structure_Å": "C 6.12 5.45 1.90; O 6.86 5.19 0.69; C -1.51 8.21 2.29; O -1.23 7.51 1.07; C 1.69 11.78 2.28; O 1.98 11.07 1.07; C 10.11 3.54 2.38; O 9.79 4.00 1.05"}}, {"copies": 6, "per_nm²": 3.9, "each_further_copy_eV": {"rev-vdW-DF2": 0.01, "r²SCAN+rVV10": 0.01, "optB88-vdW": -0.1, "RPBE": 0.79, "range": "0.89 eV, 391% of their mean size (0.11 eV without RPBE)", "signs": "differ, but only by RPBE's"}, "mean_of_all_copies_eV": {"rev-vdW-DF2": -0.12, "r²SCAN+rVV10": -0.13, "optB88-vdW": -0.22, "RPBE": 0.64}, "in_rev-vdW-DF2": {"copies_by_their_bonds": {"O to 1 Nb and 1 Si": 6}, "bonds_to_the_slab_Å": {"O–Nb": "2.31 to 2.35", "O–Si": "1.73 to 1.74"}, "to_the_nearest_other_copy_Å": "3.17", "mean_bader_charge_e": -0.83, "work_function_eV": 3.12, "largest_move_of_a_slab_atom_Å": 0.21, "the_last_copy's_wavenumbers_cm-1": "58 122 135 216 297 467 1015 1132 1146 1412 1427 1436 2911 2981 3002", "structure_Å": "C 2.89 1.84 1.90; O 3.64 1.62 0.70; C 9.35 8.97 1.90; O 10.10 8.75 0.70; C 6.12 5.40 1.90; O 6.87 5.18 0.70; C -1.00 7.12 2.39; O -1.32 7.58 1.07; C 10.11 3.56 2.39; O 9.79 4.01 1.07; C 6.88 0.00 2.39; O 6.57 0.45 1.07"}}, {"copies": 12, "per_nm²": 7.8, "mean_of_all_copies_eV": {"rev-vdW-DF2": -0.02, "r²SCAN+rVV10": -0.04, "optB88-vdW": -0.16, "RPBE": 0.83}, "in_rev-vdW-DF2": {"copies_by_their_bonds": {"O to 1 Nb and 1 Si": 9, "O to 1 Si": 3}, "bonds_to_the_slab_Å": {"O–Nb": "2.33 to 2.36", "O–Si": "1.69 to 1.75"}, "to_the_nearest_other_copy_Å": "2.63 to 3.03", "mean_bader_charge_e": -0.83, "work_function_eV": 2.75, "largest_move_of_a_slab_atom_Å": 1.05, "the_last_copy_is_bonded": "O to 1 Nb and 1 Si", "the_last_copy's_wavenumbers_cm-1": "94 151 196 221 286 473 1029 1122 1148 1409 1432 1439 2908 2974 2987", "structure_Å": "C -1.42 4.25 1.97; O -1.87 3.36 0.93; C 9.70 0.69 1.97; O 9.25 -0.20 0.92; C 9.31 8.95 1.85; O 10.12 8.76 0.68; C -1.77 8.06 2.31; O -1.33 7.49 1.08; C 12.98 1.24 3.15; O 13.88 1.46 2.07; C 6.11 0.92 2.31; O 6.55 0.35 1.08; C 2.86 1.82 1.85; O 3.66 1.63 0.68; C 5.10 8.37 3.15; O 5.99 8.59 2.07; C 1.87 4.81 3.15; O 2.77 5.02 2.07; C 1.81 7.82 1.97; O 1.36 6.93 0.93; C 6.08 5.39 1.85; O 6.89 5.20 0.68; C 9.34 4.49 2.31; O 9.78 3.92 1.08"}}, {"copies": 13, "per_nm²": 8.5, "mean_of_all_copies_eV": {"rev-vdW-DF2": 0.05, "r²SCAN+rVV10": 0.04, "optB88-vdW": -0.1, "RPBE": 0.92}, "in_rev-vdW-DF2": {"copies_by_their_bonds": {"O to 1 Nb and 1 Si": 9, "O to 1 Si": 4}, "bonds_to_the_slab_Å": {"O–Nb": "2.29 to 2.41", "O–Si": "1.68 to 1.76"}, "to_the_nearest_other_copy_Å": "2.60 to 3.05", "mean_bader_charge_e": -0.83, "work_function_eV": 2.76, "largest_move_of_a_slab_atom_Å": 1.13, "the_last_copy_is_bonded": "O to 1 Nb and 1 Si", "the_last_copy's_wavenumbers_cm-1": "161 179 210 267 301 469 1024 1122 1146 1410 1434 1453 2919 2982 3004", "structure_Å": "C 5.73 3.61 2.19; O 5.57 3.33 0.80; C 9.60 0.56 2.00; O 9.16 -0.28 0.91; C 1.83 7.71 1.96; O 1.38 6.83 0.92; C 2.89 1.53 1.92; O 3.49 1.62 0.62; C 9.88 3.76 2.47; O 9.72 4.06 1.09; C 5.17 7.99 2.98; O 6.02 8.63 2.04; C 1.86 4.65 3.12; O 2.78 4.91 2.06; C -1.72 8.00 2.33; O -1.31 7.47 1.07; C 13.04 1.23 3.15; O 13.90 1.56 2.06; C 7.90 6.26 2.34; O 7.10 5.93 1.22; C 9.50 9.14 1.92; O 10.17 8.80 0.70; C -1.37 4.32 1.93; O -1.89 3.41 0.93; C 6.45 0.26 2.48; O 6.45 0.48 1.08"}}, {"copies": 14, "per_nm²": 9.1, "mean_of_all_copies_eV": {"rev-vdW-DF2": 0.14, "r²SCAN+rVV10": 0.12, "optB88-vdW": 0.0, "RPBE": 1.05}, "in_rev-vdW-DF2": {"copies_by_their_bonds": {"O to 1 Nb and 1 Si": 10, "O to 1 Si": 4}, "bonds_to_the_slab_Å": {"O–Nb": "2.26 to 2.38", "O–Si": "1.68 to 1.76"}, "to_the_nearest_other_copy_Å": "2.58 to 2.84", "mean_bader_charge_e": -0.82, "work_function_eV": 2.68, "largest_move_of_a_slab_atom_Å": 1.12, "the_last_copy_is_bonded": "O to 1 Nb and 1 Si", "the_last_copy's_wavenumbers_cm-1": "150 166 219 286 346 458 1049 1120 1149 1401 1434 1440 2926 2995 3015", "structure_Å": "C 4.60 2.56 2.39; O 3.81 2.38 1.23; C -1.36 7.40 2.50; O -1.41 7.63 1.09; C 6.69 0.16 2.48; O 6.50 0.47 1.10; C 1.74 7.68 1.97; O 1.28 6.84 0.90; C 9.41 9.19 1.89; O 10.09 8.90 0.66; C 1.89 4.41 3.00; O 2.74 5.03 2.04; C 13.14 1.30 3.18; O 13.99 1.57 2.07; C 8.81 6.33 2.19; O 8.63 6.73 0.84; C 9.78 0.56 1.90; O 9.22 -0.33 0.92; C 5.12 8.26 3.17; O 5.99 8.50 2.08; C -1.35 4.27 1.89; O -1.85 3.34 0.90; C 5.96 5.33 1.90; O 6.58 5.18 0.62; C 9.96 3.56 2.47; O 9.78 3.95 1.11; C 2.63 -0.03 2.17; O 2.38 -0.05 0.78"}}, {"copies": 18, "per_nm²": 11.7, "mean_of_all_copies_eV": {"rev-vdW-DF2": 0.48, "r²SCAN+rVV10": 0.47, "optB88-vdW": 0.33, "RPBE": 1.48}, "in_rev-vdW-DF2": {"copies_by_their_bonds": {"O to 1 Nb and 1 Si": 11, "O to 1 Si": 6, "O to 2 Si": 1}, "bonds_to_the_slab_Å": {"O–Nb": "2.23 to 2.50", "O–Si": "1.68 to 1.81"}, "to_the_nearest_other_copy_Å": "2.50 to 2.83", "mean_bader_charge_e": -0.83, "work_function_eV": 2.48, "largest_move_of_a_slab_atom_Å": 1.57, "the_last_copy_is_bonded": "O to 1 Nb and 1 Si", "the_last_copy's_wavenumbers_cm-1": "210 239 262 306 312 523 1014 1114 1138 1393 1436 1465 2905 3069 3138", "structure_Å": "C -2.57 10.85 2.06; O -2.29 10.13 0.85; C 9.12 9.08 1.79; O 9.91 8.82 0.62; C 0.34 9.63 3.70; O 0.20 9.65 2.31; C 10.35 3.56 2.49; O 9.92 3.79 1.13; C 8.82 6.19 2.10; O 8.65 6.57 0.76; C 3.22 5.03 3.43; O 2.89 4.76 2.09; C 7.44 3.29 3.47; O 7.54 3.12 2.09; C 1.12 2.72 3.34; O 0.75 2.97 2.02; C 3.45 8.10 1.87; O 4.21 8.17 0.67; C 6.24 8.86 3.42; O 6.28 8.52 2.06; C 7.20 0.40 2.48; O 6.80 0.23 1.12; C 12.86 1.42 3.53; O 13.20 1.25 2.17; C 5.74 5.40 1.78; O 6.51 5.21 0.61; C 10.41 0.70 1.75; O 9.55 -0.15 0.98; C 4.48 2.06 1.92; O 3.72 1.90 0.71; C 0.92 6.68 2.46; O 1.26 6.57 1.06; C -1.38 4.57 1.84; O -1.62 3.50 0.91; C -2.08 7.68 2.32; O -1.44 7.41 1.08"}}, {"copies": 19, "per_nm²": 12.4, "mean_of_all_copies_eV": {"rev-vdW-DF2": 0.58, "r²SCAN+rVV10": 0.58, "optB88-vdW": 0.44, "RPBE": 1.61}, "in_rev-vdW-DF2": {"copies_by_their_bonds": {"O to 1 Nb and 1 Si": 11, "O to 1 Si": 7, "O to 2 Si": 1}, "bonds_to_the_slab_Å": {"O–Nb": "2.25 to 2.41", "O–Si": "1.68 to 1.88"}, "to_the_nearest_other_copy_Å": "2.46 to 2.87", "mean_bader_charge_e": -0.82, "work_function_eV": 2.5, "largest_move_of_a_slab_atom_Å": 1.53, "the_last_copy_is_bonded": "O to 1 Nb and 1 Si", "the_last_copy's_wavenumbers_cm-1": "208 232 240 302 376 522 1020 1115 1145 1398 1427 1477 2905 3111 3193", "structure_Å": "C -2.70 10.75 2.05; O -2.33 10.13 0.82; C 9.12 9.15 1.79; O 9.90 8.78 0.64; C 0.01 9.96 3.73; O -0.04 9.89 2.33; C 10.58 3.55 2.38; O 10.05 3.80 1.06; C 6.94 6.44 3.40; O 6.84 7.10 2.16; C 3.03 5.08 3.41; O 2.66 4.84 2.08; C 7.75 3.17 3.48; O 7.69 3.24 2.08; C 1.10 2.62 3.30; O 0.81 2.74 1.93; C 3.55 8.31 1.94; O 4.52 8.17 0.91; C 6.19 9.30 3.49; O 6.46 9.61 2.16; C 7.00 0.39 2.50; O 6.66 0.29 1.12; C 12.78 1.28 3.40; O 12.99 1.28 2.00; C 5.42 4.98 1.52; O 6.44 5.20 0.55; C 9.89 1.00 1.75; O 9.36 0.03 0.85; C 4.41 2.15 1.88; O 3.66 1.96 0.67; C 0.91 6.96 2.40; O 1.24 6.74 1.01; C 9.45 6.19 1.96; O 8.83 6.37 0.69; C -1.16 4.54 1.79; O -1.49 3.56 0.81; C -2.03 7.67 2.34; O -1.44 7.40 1.07"}}, {"copies": 20, "per_nm²": 13.0, "mean_of_all_copies_eV": {"rev-vdW-DF2": 0.68, "r²SCAN+rVV10": 0.69, "optB88-vdW": 0.53, "RPBE": 1.71}, "in_rev-vdW-DF2": {"copies_by_their_bonds": {"O to 1 Nb and 1 Si": 11, "O to 1 Si": 9}, "bonds_to_the_slab_Å": {"O–Nb": "2.20 to 2.40", "O–Si": "1.67 to 1.78"}, "to_the_nearest_other_copy_Å": "2.49 to 2.72", "mean_bader_charge_e": -0.82, "work_function_eV": 2.42, "largest_move_of_a_slab_atom_Å": 1.71, "the_last_copy_is_bonded": "O to 1 Nb and 1 Si", "the_last_copy's_wavenumbers_cm-1": "213 260 295 358 400 551 1000 1112 1172 1410 1435 1447 2972 3114 3151", "structure_Å": "C 6.92 0.91 2.30; O 6.58 0.28 1.06; C 2.75 4.94 3.46; O 2.25 4.59 2.19; C 0.98 2.51 3.33; O 0.71 2.60 1.96; C 0.15 9.89 4.08; O 0.58 9.64 2.78; C 4.05 6.52 1.35; O 4.27 6.58 -0.04; C 7.82 3.40 3.78; O 7.82 3.74 2.42; C 6.78 6.47 2.98; O 6.62 6.37 1.59; C 0.86 6.84 2.40; O 1.12 6.61 1.00; C -1.19 4.56 1.77; O -1.56 3.51 0.87; C 10.06 0.96 1.74; O 9.18 0.09 1.04; C 12.58 1.63 3.56; O 12.90 1.24 2.23; C 3.37 8.66 4.03; O 3.34 8.99 2.66; C 8.45 9.02 1.28; O 9.66 8.81 0.52; C 10.55 3.63 2.46; O 10.02 3.91 1.14; C -2.02 7.96 2.14; O -1.39 7.44 0.99; C 6.26 9.49 3.79; O 5.95 9.07 2.48; C 9.57 6.34 2.00; O 9.00 6.37 0.70; C -3.88 10.03 3.12; O -3.49 10.53 1.87; C 5.15 3.62 1.90; O 5.49 2.85 0.74; C 3.47 1.17 2.04; O 3.87 0.24 1.02"}}], "denser_layers": "With 21 copies DFT's relaxations left no such layer: one of the slab's atoms left its site (7 starts). So the last row is where the search ended, and a real layer may saturate before or after it.", "whether_the_methods_agree_on_further_copies": {"margin_eV": 0.05, "on_each_member's_sign": {"agree": 0, "disagree": 3}, "on_each_pair's_order": {"agree": 3, "disagree": 0}}, "doubts": ["Some of these results are doubtful; see the notes after them."], "notes_on_the_results": {"doubts": ["With 12, 13, 14, 18, 19, 20 in the cell, atoms of the slab move by up to 1.7 Å, which the listed structures don't show. So those energies include a lifting of atoms or a rebuilding of the face, which wasn't searched for itself. They can lie several eV a cell above the lowest, so no further copy's energy is listed between such a row and the next."]}, "run_times": ["a search for a fragment's layers with the learned potential PET-MAD (197 atoms): 9,747 s on 16 vCPUs (AMD EPYC).", "anneals by molecular dynamics, and relaxations with a learned potential, and not DFT, 10 runs (92 to 192 atoms): 44 to 104 s each on one shared H100.", "relaxations with a learned potential, and not DFT, 10 runs (92 to 192 atoms): 1 to 4 s each on one shared H100.", "rev-vdW-DF2 relaxation of a slab in our DFT code, 46 runs (87 to 192 atoms): 33 to 1,166 s each on 16 vCPUs (AMD EPYC, Intel Xeon).", "rev-vdW-DF2 single point on a slab in our DFT code, with a search for lower electronic states, 11 runs (87 to 187 atoms): 16 to 580 s each on 16 vCPUs (AMD EPYC, Intel Xeon).", "r²SCAN+rVV10 single point on a slab in our DFT code, with a search for lower electronic states, 10 runs (87 to 187 atoms): 89 to 360 s each on 16 vCPUs (AMD EPYC).", "optB88-vdW single point on a slab in our DFT code, with a search for lower electronic states, 10 runs (87 to 187 atoms): 48 to 134 s each on 16 vCPUs (AMD EPYC).", "RPBE single point on a slab in our DFT code, with a search for lower electronic states, 10 runs (87 to 187 atoms): 24 to 84 s each on 16 vCPUs (AMD EPYC).", "rev-vdW-DF2 force constants of an adsorbate by finite differences in our DFT code, 9 runs (92 to 187 atoms): 619 to 1,250 s each on 16 vCPUs (AMD EPYC)."]}